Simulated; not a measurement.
{"formula": "NH4FeBr3", "space_group": "P1", "property": "electronic permittivity and Born charges", "method": {"name": "HSE06 perturbation theory, with the ions held, on the structure from r²SCAN+U+rVV10 (U = 2.5 eV on Fe), in its magnetic order", "program": "dft", "known_error": "In our tests of HSE06 on 15 magnetic insulators, beside four in which it gave no value or didn't finish, the electronic permittivity was typically 6% from the measured one, and no crystal's mean error was much over 10%, except in two compounds of Eu, whose values were 20 and 51% too high, but no tested crystal was molecular or hydrogen-bonded or was made of layers or chains."}, "notes": ["The indices and the reflectance, at normal incidence, hold well below the gap and above the vibrations, and the polarisability is by Clausius and Mossotti's relation. A single permittivity is a mean over directions, and the single index and the reflectance follow from the mean electronic permittivity. The principal indices are listed lowest first, and the birefringence is their spread.", "Tensors have x along a and y in the plane of a and b, and a Born tensor is that of the atom at its site's listed position, with a row for each direction of the field. An element's sites are numbered in the structure's order.", "The structure's stability wasn't tested in HSE06.", "The remaining notes are on the crystal's structure and ground state.", "In our tests on five chlorides and bromides, the gap in r²SCAN with a U was up to 1.5 eV too narrow.", "r²SCAN+U+rVV10 can choose the wrong magnetic order, or give one to a crystal that really has none.", "With a U, an order of the d orbitals can distort a crystal far more than it really does."], "caution": "Some of these results are doubtful; see the notes after them.", "structure": {"cell": {"a": 6.373, "b": 7.269, "c": 7.359, "alpha": 60.9, "beta": 85.46, "gamma": 83.7}, "sites": [["N", "1a", 0, 0, 0], ["N", "1a", 0.4675, 0.6527, 0.7014], ["H", "1a", 0.0056, 0.1304, 0.8542], ["H", "1a", 0.1313, 0.9839, 0.0795], ["H", "1a", 0.3206, 0.6157, 0.7711], ["H", "1a", 0.4704, 0.6623, 0.5568], ["H", "1a", 0.4975, 0.796, 0.6871], ["H", "1a", 0.5767, 0.5361, 0.7935], ["H", "1a", 0.868, 0.0213, 0.0796], ["H", "1a", 0.9936, 0.8648, 0.9881], ["Fe", "1a", 0.2465, 0.326, 0.3556], ["Fe", "1a", 0.7477, 0.3227, 0.3572], ["Br", "1a", 0.0045, 0.5195, 0.0212], ["Br", "1a", 0.0393, 0.0006, 0.4798], ["Br", "1a", 0.4572, 0.6535, 0.226], ["Br", "1a", 0.4917, 0.1315, 0.684], ["Br", "1a", 0.5459, 0.185, 0.1629], ["Br", "1a", 0.9493, 0.4705, 0.5417]], "relaxed_in": "r²SCAN+U+rVV10 (U = 2.5 eV on Fe)", "starting_structure": "a calculated one from the Materials Project"}, "values": {"electronic_permittivity": 3.3, "refractive_index": 1.82, "principal_refractive_indices": [1.788, 1.797, 1.861], "birefringence": 0.074, "reflectance_below_the_gap": 0.084, "electronic_polarisability_Å3_per_formula_unit": 15.3, "electronic_permittivity_tensor": [[3.46, 0.04, -0.02], [0.04, 3.23, 0], [-0.02, 0, 3.2]], "born_charges_e": [{"site": "N1", "mean": -0.76, "tensor": [[-0.57, 0.16, 0.03], [0.2, -0.98, 0.03], [0.06, 0.14, -0.74]]}, {"site": "N2", "mean": -0.76, "tensor": [[-0.57, -0.03, 0.08], [0.02, -0.86, -0.1], [0.12, 0.03, -0.85]]}, {"site": "H1", "mean": 0.53, "tensor": [[0.3, -0.05, 0.04], [-0.02, 0.35, -0.22], [0, -0.29, 0.94]]}, {"site": "H2", "mean": 0.48, "tensor": [[0.5, -0.04, 0.08], [-0.1, 0.5, 0.03], [0.11, 0.03, 0.44]]}, {"site": "H3", "mean": 0.55, "tensor": [[0.69, -0.03, -0.23], [-0.04, 0.29, -0.04], [-0.34, -0.03, 0.66]]}, {"site": "H4", "mean": 0.54, "tensor": [[0.3, 0, 0.07], [-0.02, 0.58, 0.42], [0.07, 0.32, 0.72]]}, {"site": "H5", "mean": 0.55, "tensor": [[0.31, 0.14, 0], [0.13, 1.06, -0.11], [-0.01, -0.21, 0.27]]}, {"site": "H6", "mean": 0.49, "tensor": [[0.42, -0.05, 0.02], [-0.08, 0.36, -0.04], [0.04, -0.09, 0.69]]}, {"site": "H7", "mean": 0.55, "tensor": [[0.68, -0.27, -0.13], [-0.35, 0.6, 0.21], [-0.18, 0.2, 0.38]]}, {"site": "H8", "mean": 0.56, "tensor": [[0.26, 0.06, 0.01], [0.09, 1.1, -0.11], [0, -0.22, 0.31]]}, {"site": "Fe1", "mean": 2.09, "tensor": [[2.72, 0.15, -0.11], [0.17, 1.86, -0.16], [-0.04, -0.06, 1.7]]}, {"site": "Fe2", "mean": 2.11, "tensor": [[2.76, 0.12, 0.07], [0.17, 1.79, 0.09], [0.08, 0.18, 1.78]]}, {"site": "Br1", "mean": -1.2, "tensor": [[-1.3, -0.07, 0.12], [-0.08, -0.88, 0.13], [0.13, 0.12, -1.43]]}, {"site": "Br2", "mean": -1.1, "tensor": [[-1.3, -0.04, -0.02], [-0.02, -1.24, 0.24], [-0.03, 0.24, -0.77]]}, {"site": "Br3", "mean": -1.16, "tensor": [[-1.27, 0, -0.06], [-0.02, -1.35, 0.16], [-0.07, 0.15, -0.84]]}, {"site": "Br4", "mean": -1.14, "tensor": [[-1.26, -0.09, 0.03], [-0.08, -0.89, 0.1], [0.02, 0.12, -1.29]]}, {"site": "Br5", "mean": -1.18, "tensor": [[-1.39, 0.06, 0.03], [0.06, -1.2, -0.35], [0.08, -0.37, -0.94]]}, {"site": "Br6", "mean": -1.14, "tensor": [[-1.29, -0.01, -0.02], [-0.01, -1.1, -0.27], [-0.03, -0.26, -1.02]]}]}, "ground_state": {"method": "r²SCAN+U+rVV10", "program": "dft", "energy_above_hull_meV_per_atom": 5, "magnetic_order": "antiferromagnetic"}, "notes_on_the_results": {"notes": ["The field's k-mesh was a little too coarse. So HSE06's response is corrected by half of the change that PBEsol+U shows from that mesh to a converged one, since HSE06's electronic permittivity changed by about that share in our tests. Uncorrected, the mean electronic permittivity is 3.26.", "The remaining notes are on the crystal's structure and ground state.", "The crystal's relaxation began in space group P6_3 with 18 atoms in the primitive cell, and didn't keep that symmetry."]}, "run_times": {"this_property": ["HSE06 single point (36 atoms, 6 k-points, spin-polarised): 23 min on 16 vCPUs (AMD EPYC).", "HSE06 DFPT permittivity and Born charges with their ground state, with its SCF unconverged (36 atoms, 6 k-points, spin-polarised): 66 s on 32 vCPUs (AMD EPYC).", "HSE06 DFPT permittivity and Born charges with their ground state (36 atoms, 6 k-points, spin-polarised): 84 min on 32 vCPUs (AMD EPYC).", "PBEsol+U single point, 3 runs (36 atoms, spin-polarised): from 22 s (16 k-points) to 44 s (72 k-points) on 16 vCPUs (AMD EPYC), summing to 95 s.", "PBEsol+U search for the lowest filling of the orbitals (36 atoms, 6 k-points, spin-polarised, light settings): 5.2 min on 4 vCPUs (AMD EPYC).", "PBEsol+U single point with band energies, 2 runs (36 atoms, 72 k-points, spin-polarised): 62 s (bands at 44 k-points) and 82 s (bands at 70 k-points) on 16 vCPUs (AMD EPYC).", "PBEsol+U DFPT permittivity and Born charges with their ground state (36 atoms, 6 k-points, spin-polarised): 4.6 min on 16 vCPUs (AMD EPYC).", "PBEsol+U DFPT permittivity and Born charges with their ground state (36 atoms, 32 k-points, 120-point k-mesh for the field's response in a reduced basis, spin-polarised): 6.2 min on 32 vCPUs (AMD EPYC).", "Together these used 57 vCPU-hours."]}}